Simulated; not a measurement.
{"formula": "BaSnOS", "space_group": "Pbcm", "property": "electric field gradients and quadrupole couplings", "method": {"name": "r²SCAN+rVV10", "program": "dft", "known_error": "In our tests on 74 crystals, 83 quadrupole couplings of various elements lay typically 10% from the measured ones, and within 25% four times in five, though small ones can be far off."}, "notes": ["The gradients are for atoms at rest. Vzz is the tensor's principal value of largest size. A coupling is the size of eQVzz/h, for the isotope's tabulated quadrupole moment Q (Stone, IAEA, INDC(NDS)-0833, 2021).", "Spin–orbit coupling is left out, which can move the gradients at and beside Sn. In our tests it moved some heavy elements' by next to nothing, and Bi's in Bi₂Se₃ by over half.", "The remaining notes are on the crystal's structure and ground state.", "The gap in r²SCAN+rVV10 is typically 20 to 30% too narrow, by our tests."], "structure": {"cell": {"a": 5.634, "b": 12.519, "c": 5.863}, "sites": [["Ba", "4d", 0.1821, 0.1056, 0.25], ["Sn", "4d", 0.4049, 0.8324, 0.25], ["O", "4c", 0.4057, 0.25, 0], ["S", "4d", 0.3052, 0.4883, 0.25]], "relaxed_in": "r²SCAN+rVV10", "starting_structure": "a calculated one from the Open Quantum Materials Database"}, "values": {"sites": {"Ba": {"Vzz_1e21_V_per_m2": 14.8, "asymmetry": 0.61, "isotope": "137Ba", "quadrupole_coupling_size_MHz": 84.5, "highest_NQR_line_MHz": 44.8}, "Sn": {"Vzz_1e21_V_per_m2": -23.2, "asymmetry": 0.16}, "O": {"Vzz_1e21_V_per_m2": 5.8, "asymmetry": 0.73, "Vzz_axis": "at 31° to its shortest bond (to Sn)", "isotope": "17O", "quadrupole_coupling_size_MHz": 3.59, "highest_NQR_line_MHz": 0.994}, "S": {"Vzz_1e21_V_per_m2": 8.75, "asymmetry": 0.02, "isotope": "33S", "quadrupole_coupling_size_MHz": 14.7, "highest_NQR_line_MHz": 7.34}}}, "ground_state": {"method": "r²SCAN+rVV10", "program": "dft", "energy_above_hull_meV_per_atom": 65, "magnetic_order": "none"}, "notes_on_the_results": {"notes": ["By Löwdin's projections, O's p orbital along the axis of Vzz holds 1.56 electrons, and the two across it 1.73 each on average. These counts move charge from anions to cations, so they compare only between sites with like neighbours, and to about 0.03 electron. In our tests an imbalance of under 0.2 electron followed the gradient poorly.", "The remaining notes are on the crystal's structure and ground state.", "The crystal's relaxation began in space group Pbca with 32 atoms in the primitive cell, and ended within 0.03 Å of the higher symmetry of space group Pbcm."]}, "run_times": {"this_property": ["r²SCAN+rVV10 single point with electric field gradients (16 atoms, 100 k-points): 9 s on 16 vCPUs (AMD EPYC).", "r²SCAN+rVV10 single point (16 atoms, 100 k-points): 13 s on 16 vCPUs (AMD EPYC).", "Together these used 5.9 vCPU-minutes."]}}